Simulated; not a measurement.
{"formula": "BaAlBO4", "space_group": "Cm", "property": "Raman spectrum", "method": {"name": "harmonic modes at Γ, from force constants, Born charges and Raman tensors by perturbation theory in r²SCAN, with Placzek's formula for a powder's areas at 532 nm and 300 K, off resonance", "program": "The DFT code, with our own scripts for the modes, their symmetries and their areas", "known_error": "In our tests on 40 insulators, half of 110 measured Raman lines were met within 1.4%, and nine in ten within 7%; the line of largest area was the one that is measured strongest in 8 of 10 crystals (whose spectra we took from memory), and no efficiency was set against a measured one."}, "notes": ["Strongest means of largest area. Widths aren't calculated, and a narrow line may stand taller.", "Only a few kinds of bond are examined in naming a mode's motion, so it may also stretch others.", "Stability away from Γ wasn't calculated.", "The remaining notes are on the crystal's structure and ground state.", "The gap in r²SCAN is typically 20 to 30% too narrow, by our tests."], "caution": "Some of these results are doubtful; see the notes after them.", "structure": {"cell": {"a": 8.806, "b": 5.204, "c": 5.036, "beta": 124.73}, "sites": [["Ba", "2a", 0, 0, 0], ["Al", "2a", 0.4825, 0, 0.4853], ["B", "2a", 0.7306, 0, 0.2335], ["O", "2a", 0.5665, 0, 0.2445], ["O", "2a", 0.6664, 0, 0.8917], ["O", "4b", 0.3439, 0.2695, 0.3984]], "relaxed_in": "r²SCAN", "starting_structure": "a calculated one, made by putting other elements into a structure from the Materials Project or the Crystallography Open Database and relaxing it with the learned potential PET-OMat"}, "values": {"lines_allowed_by_symmetry": 18, "strongest_line_cm-1": 58, "strongest_line_percent_of_area": 21, "strongest_line_efficiency_1e-9_per_cm_per_sr": 17, "total_efficiency_1e-9_per_cm_per_sr": 83, "lines": [{"frequency_cm-1": 58, "symmetry": "A″", "area_percent_of_strongest": 100, "kinetic_energy_and_motion": "O 84%; turns BO₄ groups"}, {"frequency_cm-1": 97, "symmetry": "A″", "area_percent_of_strongest": 44, "kinetic_energy_and_motion": "O 100%; turns BO₄ groups"}, {"frequency_cm-1": 133, "symmetry": "A′", "area_percent_of_strongest": 86, "kinetic_energy_and_motion": "Ba 42%, O 40%"}, {"frequency_cm-1": 154, "symmetry": "A′", "area_percent_of_strongest": 52, "kinetic_energy_and_motion": "O 42%, Ba 41%"}, {"frequency_cm-1": 180, "symmetry": "A″", "area_percent_of_strongest": 30, "kinetic_energy_and_motion": "O 53%, Ba 30%"}, {"frequency_cm-1": 273, "symmetry": "A′", "area_percent_of_strongest": 60, "kinetic_energy_and_motion": "O 93%; turns BO₄ groups"}, {"frequency_cm-1": 422, "symmetry": "A″", "area_percent_of_strongest": 25, "kinetic_energy_and_motion": "O 98%; bends BO₄ groups"}, {"frequency_cm-1": 439, "symmetry": "A′", "area_percent_of_strongest": 21, "kinetic_energy_and_motion": "O 89%; bends BO₄ groups"}, {"frequency_cm-1": 478, "symmetry": "A″", "area_percent_of_strongest": 2, "kinetic_energy_and_motion": "O 53%, Al 46%"}, {"frequency_cm-1": 491, "symmetry": "A′", "area_percent_of_strongest": 1, "kinetic_energy_and_motion": "O 51%, Al 48%"}, {"frequency_cm-1": 508, "symmetry": "A′", "area_percent_of_strongest": 2, "kinetic_energy_and_motion": "O 60%, Al 39%"}, {"frequency_cm-1": 788, "symmetry": "A″", "area_percent_of_strongest": 5, "kinetic_energy_and_motion": "O 47%, B 27%, Al 26%; bends BO₄ groups"}, {"frequency_cm-1": 794, "symmetry": "A′", "area_percent_of_strongest": 6, "kinetic_energy_and_motion": "O 47%, B 28%, Al 25%; bends BO₄ groups"}, {"frequency_cm-1": 800, "symmetry": "A′", "area_percent_of_strongest": 6, "kinetic_energy_and_motion": "O 46%, B 30%, Al 24%; bends BO₄ groups"}, {"frequency_cm-1": 910, "symmetry": "A′", "area_percent_of_strongest": 4, "kinetic_energy_and_motion": "B 59%, O 40%; stretches B–O antisymmetrically"}, {"frequency_cm-1": 911, "symmetry": "A″", "area_percent_of_strongest": 4, "kinetic_energy_and_motion": "B 63%, O 36%; stretches B–O antisymmetrically"}, {"frequency_cm-1": 916, "symmetry": "A′", "area_percent_of_strongest": 3, "kinetic_energy_and_motion": "B 59%, O 40%; stretches B–O antisymmetrically"}, {"frequency_cm-1": 993, "symmetry": "A′", "area_percent_of_strongest": 25, "kinetic_energy_and_motion": "O 100%; stretches B–O symmetrically"}], "optical_modes_by_where_symmetry_allows_them": {"Raman and infrared": "11A′ + 7A″"}, "mean_electronic_permittivity": 2.85}, "ground_state": {"method": "r²SCAN", "program": "dft", "energy_above_hull_meV_per_atom": 26, "magnetic_order": "none"}, "notes_on_the_results": {"notes": ["The line at 133 cm⁻¹ is 86% as strong as the strongest, so a small error could make them change places.", "In the vibration at 58 cm⁻¹, with the largest move of an atom taken as 0.1 Å, the first-order changes of length include −0.10 to +0.10 Å for Ba–O (2.66 to 3.18 Å long, and changing most at 3.18).", "For the three strongest lines, the sites with at least 15% of the kinetic energy are: O2 (48%) and O3 (34%) in the A″ line at 58 cm⁻¹; Ba (42%) and O3 (26%) in the A′ line at 133 cm⁻¹; O2 (35%), O1 (33%) and O3 (25%) in the A′ line at 273 cm⁻¹. An element's sites are numbered in the structure's order.", "Polar modes are given at their transverse frequencies, with only the Raman area that is scattered within about 15 cm⁻¹ of those. Their longitudinal and oblique waves scatter at other frequencies, up to 1058 cm⁻¹, and are left out of the lines, the total and the shares.", "The remaining notes are on the crystal's structure and ground state.", "In a separate calculation of its elastic constants at 0 K, a strain lowered the structure's energy, so it came out mechanically unstable. These values are for it undistorted."]}, "run_times": {"this_property": ["r²SCAN DFPT Γ-point phonons, permittivity and Born charges with their ground state (7 atoms, 105 k-points, further k-points of its own for the field's response): 9 s on 16 vCPUs (AMD EPYC).", "r²SCAN DFPT Raman tensors and χ⁽²⁾ with their ground state (7 atoms, 3×3×3 k-mesh, 80-point k-mesh for the density and further k-points of its own for the field's response): 18 s on 16 vCPUs (Intel Xeon).", "Together these used 7.2 vCPU-minutes."]}}